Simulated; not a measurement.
{"formula": "La4RuAg3", "space_group": "P4/mmm", "property": "relaxed structure and formation energy", "method": {"name": "r²SCAN", "program": "dft", "known_error": "On alloys and other crystals with few anions or none in our tests, it missed measured formation enthalpies by 0.05 eV per atom and volumes by 1.5% on average. Its competing phases and elements may have used any of our builds. Put on one zero, their energies agreed within 0.13 meV per atom in nine of ten, but about one magnetic run in fifty ended in another state."}, "notes": ["A learned potential took the relaxation's first steps, and DFT finished it. No distortion of lower symmetry was looked for, except any that an order of spins or orbitals brings, so the crystal may be unstable against one.", "The hull is built from a list of measured and predicted phases of these elements, in the same method. Most of those were relaxed by a learned potential and then loosely by DFT, which in a few left the potential's cell as it was.", "In our tests the cohesive energies of 22 transition metals missed by 0.4 eV per atom on average, and a compound carries its elements' errors in proportion.", "The states at the Fermi level are averaged over about 0.1 eV.", "A label such as La1 counts that element's sites, in the structure's order.", "The formation energy is relative to double hcp La, hcp Ru and fcc Ag.", "Our list of phases has no other structure of this formula, so none was compared.", "The calculation leaves out spin–orbit coupling, which is strong on Ru, and can change or remove the moments, and with them the order and any gap."], "caution": "Some of these results are doubtful; see the notes after them.", "structure": {"cell": {"a": 3.653, "c": 15.759}, "sites": [["La", "2g", 0, 0, 0.1077], ["La", "2g", 0, 0, 0.3703], ["Ru", "1c", 0.5, 0.5, 0], ["Ag", "1d", 0.5, 0.5, 0.5], ["Ag", "2h", 0.5, 0.5, 0.2437]], "relaxed_in": "r²SCAN", "before_relaxation": {"source": "a calculated one from the Alexandria database", "space_group": "P4/mmm", "cell": {"a": 3.673, "c": 15.729}, "sites": [["La", "2g", 0, 0, 0.108], ["La", "2g", 0, 0, 0.3711], ["Ru", "1c", 0.5, 0.5, 0], ["Ag", "1d", 0.5, 0.5, 0.5], ["Ag", "2h", 0.5, 0.5, 0.2441]]}}, "values": {"formation_energy_eV_per_atom": -0.241, "energy_above_hull_meV_per_atom": 68, "cohesive_energy_eV_per_atom": 4.07, "band_gap_eV": 0.0, "states_at_fermi_level_per_eV_per_atom": 0.84, "unenhanced_sommerfeld_coefficient_mJ_per_K2_per_mol_of_atoms": 1.99, "density_g_per_cm3": 7.74, "volume_Å3_per_atom": 26.29, "magnetic_order": "antiferromagnetic", "kind_of_order_is_decided_in_this_method": false, "net_moment_μB_per_formula_unit": 0.0, "dimensions_of_bonding": 3, "is_polar": false, "nearest_neighbours_Å": {"La–Ru": 3.09, "La–Ag": 3.26}, "neighbours": {"La1": "4 Ru at 3.09 Å, 4 Ag at 3.36 Å and 5 La (1 at 3.39 and 4 at 3.65 Å)", "La2": "8 Ag (4 at 3.26 and 4 at 3.29 Å) and 4 La at 3.65 Å", "Ru": "8 La at 3.09 Å [cube]", "Ag1": "8 La at 3.29 Å and 4 Ag at 3.65 Å", "Ag2": "8 La (4 at 3.26 and 4 at 3.36 Å) and 4 Ag at 3.65 Å"}, "shortest_distances_of_other_pairs_Å": {"Ru–Ru": 3.65, "Ru–Ag": 3.84}, "lowest_mixture_of_other_formulas": [{"formula": "La3RuAg", "space_group": "Pnma", "share_of_atoms": 0.625, "formation_energy_eV_per_atom": -0.314, "structure_is_from": "Alexandria"}, {"formula": "LaAg2", "space_group": "Imma", "share_of_atoms": 0.375, "formation_energy_eV_per_atom": -0.3, "structure_is_from": "the Materials Project"}], "energy_above_that_mixture_meV_per_atom": 68}, "notes_on_the_results": {"notes": ["The magnetic order is undecided, since the lowest states are too close to rank with confidence. DFT often gives a metal weak moments that the real one lacks, so this one's may not be real."]}, "run_times": {"relaxation_and_ground_state": ["The learned potential PET-MAD, first guess at the structure, which DFT may not use (8 atoms): 9 s on 4 vCPUs (Intel Xeon).", "r²SCAN single point, 4 runs (8 atoms): from 11 s (256 k-points, light settings) to 66 s (400 k-points, spin-polarised) on 4 vCPUs (AMD EPYC), summing to 2.0 min.", "r²SCAN single point, 4 runs (16 atoms, spin-polarised): from 23 s (128 k-points, light settings) to 72 s (200 k-points) on 16 vCPUs (AMD EPYC), summing to 2.7 min.", "r²SCAN relaxation (8 atoms, 256 k-points, spin-polarised, 5 steps): 20 s on 16 vCPUs (AMD EPYC).", "r²SCAN single point, 3 runs (spin-polarised, light settings): from 30 s (16 atoms, 128 k-points) to 1.8 min (32 atoms, 64 k-points) on 16 vCPUs (AMD EPYC), summing to 3.0 min.", "r²SCAN single point with band energies (16 atoms, 200 k-points, bands at 96 k-points, spin-polarised): 73 s on 16 vCPUs (AMD EPYC).", "Together these used 2.1 vCPU-hours."]}}